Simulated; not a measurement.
{"formula": "TlVW2O8", "space_group": "P-3m1", "property": "magnetic ground state among collinear orders", "method": {"name": "r²SCAN+U (U = 1 eV on V and 3 eV on W)", "program": "dft", "known_error": "On oxides and halides with a U in our tests, it told rightly whether a magnet has a net moment or is an antiferromagnet in 158 of 184, missed measured ordered moments by 0.3 μB on average, and gave an order to 10 of 11 that really have none. Its competing phases and elements may have used any of our builds. Put on one zero, their energies agreed within 0.13 meV per atom in nine of ten, but about one magnetic run in fifty ended in another state."}, "notes": ["The moments are spins alone, and a site's is that within a sphere whose radius is about 0.4 of its atom's shortest bond.", "The values with spin–orbit coupling rest on a further run, with no atom moved and the spins started along c. All the others leave it out.", "In our tests on oxides, the gap in r²SCAN with a U missed measured ones by 0.5 eV on average, and was about as often too wide as too narrow.", "The nearest spins form triangles, whose three spins can't all be opposed. So a non-collinear order, which this search leaves out, may be lower."], "caution": "Some of these results are doubtful; see the notes after them.", "values": {"magnetic_order": "antiferromagnetic", "kind_of_order_is_decided_in_this_method": true, "net_moment_μB_per_formula_unit": 0.0, "site_moments_μB": {"V": [1.51, -1.51]}, "with_spin_orbit": {"sizes_of_spin_moments_μB": {"V": 1.5}}, "without_it_on_the_same_k_points": {"sizes_of_spin_moments_μB": {"V": 1.51}}, "list_of_orders": [{"order": "the ground state's order (spins opposed in 2/3 of the V–V pairs at 5.72 Å and all at 7.37 Å)", "energy_meV_per_magnetic_atom": -1.8}, {"order": "spins opposed in 2/3 of the V–V pairs at 5.72 Å and none at 7.37 Å", "energy_meV_per_magnetic_atom": -1.7}, {"order": "spins opposed in none of the V–V pairs at 5.72 Å and all at 7.37 Å", "energy_meV_per_magnetic_atom": -0.1}, {"order": "parallel spins", "energy_meV_per_magnetic_atom": 0}]}, "structure": {"cell": {"a": 5.724, "c": 7.368}, "sites": [["Tl", "1a", 0, 0, 0], ["V", "1b", 0, 0, 0.5], ["W", "2d", "1/3", "2/3", 0.2636], ["O", "2d", "1/3", "2/3", 0.0272], ["O", "6i", 0.1622, 0.8378, 0.3408]], "relaxed_in": "r²SCAN+U (U = 1 eV on V and 3 eV on W)", "starting_structure": "a calculated one from the Open Quantum Materials Database"}, "ground_state": {"method": "r²SCAN+U", "program": "dft", "energy_above_hull_meV_per_atom": 42}, "notes_on_the_results": {"notes": ["By their coarse meshes of k-points, the list's energies can be several meV off.", "Spins are opposed in 2/3 of the V–V pairs at 5.72 Å and in all at 7.37 Å. The spins form alternating (011) layers, 4.1 Å apart.", "This is the lowest state found from five collinear starts. The list's distances and energies, per V, are from rougher runs with fewer k-points, on the structure relaxed from parallel spins. With the two compared states relaxed and with the full k-points, this state lies 1.8 meV per V below parallel spins. The list leaves out the state without moments, which lies at +1711.", "The electrons with a U may settle in several states, and this is the lowest that a search found in this cell. A run that starts from free atoms' orbitals, with high parallel spins, ends instead in a metal. That lies 24 meV per atom above the lowest state that a search of the orbitals finds, with both on a starting guess that a learned potential had relaxed and DFT hadn't."]}}